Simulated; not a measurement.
{"formula": "K3(B12H12)I", "space_group": "R-3m", "property": "spin–orbit splittings at the band edges", "method": {"name": "r²SCAN with spin–orbit coupling", "program": "dft", "known_error": "In our tests on 11 semiconductors with no atom heavier than tellurium, r²SCAN's split-off energies were typically 5% under the measured ones (in Carrier and Wei, arXiv:cond-mat/0403409), while its gaps are usually too narrow, and its spin splittings have had only one test against measurement (Sakano et al., arXiv:1205.3005)."}, "notes": ["The bands, and so the gap, were made self-consistent with spin–orbit coupling, with no atom moved.", "The crystal has an inversion, which with time reversal keeps every level twofold, so no band's spins are split.", "Coordinates of k are in the reciprocal axes of the conventional cell.", "The remaining notes are on the crystal's structure and ground state.", "The gap in r²SCAN is typically 20 to 30% too narrow, by our tests.", "With spin–orbit coupling a gap in r²SCAN is usually too narrow, so it needn't be nearer the real one than the gap without."], "values": {"r²SCAN_gap_without_the_coupling_eV": 5.3, "r²SCAN_gap_with_the_coupling_eV": 5.08, "valence_top_at": "zone-boundary point k = (0.5, 0, 0.5)", "conduction_bottom_at": "Γ", "valence_spin_splitting_meV": 0, "valence_spin_splitting_coefficient_α_eV_Å": 0, "conduction_spin_splitting_meV": 0, "conduction_spin_splitting_coefficient_α_eV_Å": 0}, "structure": {"cell": {"a": 10.193, "c": 11.193}, "sites": [["K", "9d", 0.5, 0, 0.5], ["B", "18h", 0.0579, 0.9421, 0.3801], ["B", "18h", 0.0939, 0.9061, 0.5285], ["H", "18h", 0.0989, 0.9011, 0.2951], ["H", "18h", 0.1605, 0.8395, 0.55], ["I", "3a", 0, 0, 0]], "relaxed_in": "r²SCAN", "starting_structure": "a measured one from the Crystallography Open Database"}, "ground_state": {"method": "r²SCAN", "program": "dft", "energy_above_hull_meV_per_atom": 6, "magnetic_order": "none"}, "notes_on_the_results": {"notes": ["Without the coupling, the valence edge at the zone-boundary point k = (0.5, 0, 0.5) has three levels within 361 meV. With it, the second pair of levels there lies 205 meV lower than the first, and the third 839 meV lower. The closest fit to one threefold level has a split-off energy of 676 meV. That doesn't count as a value, since levels so far apart may be unrelated, and fit by chance.", "Without the coupling, the conduction edge isn't a threefold level that lies clear of the other bands, so it gets no split-off energy."]}, "run_times": {"this_property": ["r²SCAN+SOC single point with band energies (28 atoms, 32 k-points, with a search for the band edges over many further k-points): 12 s on 16 vCPUs (AMD EPYC)."]}}